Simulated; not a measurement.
{"formula": "MoO3", "space_group": "R3c", "property": "refractive index and optical absorption", "method": {"name": "r²SCAN by independent particles, moved to HSE06's gap, without excitons, local fields, phonons or spin–orbit coupling", "program": "dft", "known_error": "In our tests on 54 crystals with direct gaps over 1.2 eV, it missed the refractive index measured below the gap by 3% on average, while Abbe numbers were about a quarter too high, and absorption near the edge was often only half the measured."}, "notes": ["The onsets share the error of HSE06's gap. In our tests on 25 oxides of early transition metals to which it gave 2 to 4 eV, HSE06 missed the measured gap, mostly an edge of absorption, by 0.4 eV on average, and was usually too wide.", "Coordinates of k are in the reciprocal axes of the conventional cell.", "The remaining notes are on the crystal's structure and ground state.", "The gap in r²SCAN is typically 20 to 30% too narrow, by our tests."], "caution": "Some of these results are doubtful; see the notes after them.", "structure": {"cell": {"a": 5.266, "c": 13.459}, "sites": [["Mo", "6a", 0, 0, 0], ["O", "18b", 0.0002, 0.4286, 0.2747]], "relaxed_in": "r²SCAN", "starting_structure": "a calculated one from the Alexandria database"}, "values": {"refractive_index_at_long_wavelengths": 2.34, "electronic_permittivity": 5.49, "refractive_index_at_589_nm": 2.46, "refractive_index_at_589_nm_by_polarisation": {"across c": 2.57, "along c": 2.21}, "birefringence_at_long_wavelengths": 0.31, "birefringence_at_589_nm": 0.356, "abbe_number": 16, "onset_of_direct_absorption_at_1_per_μm_eV": 3.81, "onset_above_band_gap_eV": 0.12, "onset_of_direct_absorption_at_10_per_μm_eV": 4.44, "direct_absorption_at_589_nm_per_μm": 0, "efficiency_of_an_ideal_solar_cell_0.5_μm_thick_by_direct_absorption_percent": 0.3}, "measured": ["Measured on MoO3 (Pnma): electronic permittivity 5.31.", "Measured on MoO3 (Pnma): refractive index 2.3."], "ground_state": {"method": "r²SCAN", "program": "dft", "energy_above_hull_meV_per_atom": 14, "magnetic_order": "none"}, "notes_on_the_results": {"notes": ["Every transition is moved up by 0.93 eV, which makes the least direct gap 3.74 eV, as in HSE06. The band gap in HSE06 is 3.69 eV, and without phonons nothing is absorbed between the two.", "The transition across r²SCAN's least direct gap, at a point near k = (0, 0.15, 0.21), is weak: its Kane energy 2|p|²/m is 0.02 eV, as a mean over polarisations (0.02 across c and 0.04 along c). The first transition at that point whose mean Kane energy is 1 eV or more lies 1.23 eV higher.", "Some polarisation reaches 1 per μm at 3.79 eV, and at 3.97 eV all of them do, a spread of 0.18 eV. By axis, it is first reached at 3.79 eV across c and 3.97 eV along c.", "Up to 11 eV, the mean ε₂, smoothed, has peaks of 14 at 5.8 eV and 4.9 at 9.2 eV.", "Spin–orbit coupling, which is left out, narrows the band gap by 0.07 eV, and may move the onsets by as much.", "The remaining notes are on the crystal's structure and ground state.", "The crystal's relaxation began in space group Cc with 8 atoms in the primitive cell, and ended within 0.03 Å of the higher symmetry of space group R3c.", "The crystal lies 14 meV per atom above another structure of this formula, one from the Materials Project in space group P2_1/c."]}, "run_times": {"this_property": ["HSE06 single point with band energies (8 atoms, 100 k-points, bands at 10 k-points): 21 s on 16 vCPUs (AMD EPYC).", "r²SCAN single point with independent-particle optics, 2 runs (8 atoms, 162 k-points): 16 s (1 k-point for the optics, 24 empty bands) and 8.9 min (35 empty bands) on 4 vCPUs (Intel Xeon).", "Together these used 42 vCPU-minutes."]}}